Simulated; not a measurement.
{"formula": "ZnCr2O4", "space_group": "Fd-3m", "property": "the optical frequencies, with the atoms that move in each", "method": {"name": "lattice dynamics at Γ, starting from the crystal as relaxed in optB88-vdW", "program": "VASP 6.6.1", "run_in": "optB88-vdW", "as_run": ["VASP calculated the vibrations at Γ from displacements in optB88-vdW, for the relaxed crystal, in its magnetic order and averaged over that order's domains."], "in_general": "The harmonic frequencies at the zone centre of the primitive cell are calculated in the ground state's own method and magnetic order, for a metal or an insulator. They leave out the longitudinal shift, anharmonicity and the rest of the zone, so they can't show that a crystal is stable. Against 15 or more crystals' measurements, r²SCAN's and HSE06's highest frequency was typically 2 or 3% off, more if soft. Our DFT code gives the force constants, or VASP the forces on displaced atoms, from which our own scripts take them. The scripts impose the crystal's symmetry and the acoustic sum rule, and find the modes."}, "notes": ["VASP calculated the vibrations at Γ from displacements in optB88-vdW, for the relaxed crystal, in its magnetic order and averaged over that order's domains."], "values": {"lowest_optical_vibration_at_Γ_in_cm⁻¹": 168, "highest_vibration_at_Γ_without_the_longitudinal_shift_in_cm⁻¹": 657}, "structure": {"origin_choice": 2, "cell": {"a": 8.354}, "sites": [["Zn", "8a", 0.125, 0.125, 0.125], ["Cr", "16d", 0.5, 0.5, 0.5], ["O", "32e", 0.2613, 0.2613, 0.2613]], "relaxed_in": "optB88-vdW", "starting_structure": "a measured one from the Crystallography Open Database"}, "notes_on_the_results": {"notes": ["Optical vibrations at Γ in cm⁻¹, each with the element that has the largest share of its kinetic energy: 168 (×3, 52% Zn), 178 (×3, 95% Zn), 200 (×3, 79% Cr), 283 (×2, 96% Cr), 335 (×3, 67% Cr), 402 (91% Cr), 416 (×3, 100% O), 434 (×2, 100% O), 441 (×3, 79% O), 466 (×2, 96% O), 472 (×3, 66% O), 486 (×3, 97% O), 576 (×3, 99% O), 589 (×3, 78% O), 634 (91% O), 657 (100% O). In a polar crystal these are the transverse frequencies.", "Each element's frequency in cm⁻¹, if one of its atoms moved in every primitive cell, all in step, with the other atoms held, as a root mean square over sites and directions: Zn 202, Cr 326 and O 483. The root mean square of all the frequencies at Γ, with the three acoustic ones as zero, is 412 cm⁻¹."]}, "run_times": {"this_calculation": ["VASP, optB88-vdW forces in one displaced cell for Γ phonons, 11 runs (28 atoms, 64 k-points, spin-polarised): 14 to 24 min each on 16 vCPUs, summing to 3.3 h."]}}